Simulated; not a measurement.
{"formula": "Sc3P2", "space_group": "Pnma", "property": "electric field gradients and quadrupole couplings", "method": {"name": "r²SCAN", "program": "dft", "known_error": "In our tests on 74 crystals, none a known magnet or with a U, 83 quadrupole couplings lay typically 10% from the measured ones, but small ones can be far off, and in four salts with nearly degenerate d orbitals Fe's Mössbauer splittings were mostly 1.6 to 3 times too large."}, "notes": ["The gradients are for atoms at rest. Vzz is the tensor's principal value of largest size. A coupling is the size of eQVzz/h, for the isotope's tabulated quadrupole moment Q (Stone, IAEA, INDC(NDS)-0833, 2021). A site's number counts its element's sites in the structure's order.", "The gradients are those of the magnetic state, whose order, uneven filling of the orbitals or slight distortion can give a site a gradient or an asymmetry that the structure's symmetry forbids. Where it makes a site's atoms differ, the largest is given. An NQR line leaves out the hyperfine field of that order, which would split it."], "caution": "Some of these results are doubtful; see the notes after them.", "structure": {"cell": {"a": 10.166, "b": 3.724, "c": 10.05}, "sites": [["Sc", "4c", 0.0463, 0.25, 0.133], ["Sc", "4c", 0.2241, 0.25, 0.8006], ["Sc", "4c", 0.3743, 0.25, 0.0622], ["P", "4c", 0.3137, 0.25, 0.4979], ["P", "4c", 0.4886, 0.25, 0.8204]], "relaxed_in": "r²SCAN", "starting_structure": "a calculated one from the Materials Project"}, "values": {"sites": {"Sc1": {"Vzz_1e21_V_per_m2": -0.59, "asymmetry": 0.81, "Vzz_axis": "at 55° to its shortest bond (to P)", "isotope": "45Sc", "quadrupole_coupling_size_MHz": 3.13, "highest_NQR_line_MHz": 0.623}, "Sc2": {"Vzz_1e21_V_per_m2": 1.68, "asymmetry": 0.16, "Vzz_axis": "at 80° to its shortest bond (to P)", "isotope": "45Sc", "quadrupole_coupling_size_MHz": 8.94, "highest_NQR_line_MHz": 1.91}, "Sc3": {"Vzz_1e21_V_per_m2": -0.95, "asymmetry": 0.42, "Vzz_axis": "at 54° to its shortest bond (to P)", "isotope": "45Sc", "quadrupole_coupling_size_MHz": 5.07, "highest_NQR_line_MHz": 1.07}, "P1": {"Vzz_1e21_V_per_m2": 2.37, "asymmetry": 0.05}, "P2": {"Vzz_1e21_V_per_m2": 0.98, "asymmetry": 0.64}}}, "ground_state": {"method": "r²SCAN", "program": "dft", "energy_above_hull_meV_per_atom": 19, "magnetic_order": "ferromagnetic", "kind_of_order_is_decided_in_this_method": false}, "notes_on_the_results": {"notes": ["At P1 and P2, a coarser mesh of k-points may change the gradient by up to a quarter, or by 0.04 × 10²¹ V/m² where it is small.", "Where the asymmetry is near 1, Vzz's sign and axis say little.", "The remaining notes are on the crystal's structure and ground state.", "The crystal lies 19 meV per atom above another structure of this formula, one from the Materials Project in space group Pnma too but with its atoms arranged differently.", "The magnetic order is undecided, since the lowest states are too close to rank with confidence. DFT often gives a metal weak moments that the real one lacks, so this one's may not be real."]}, "run_times": {"this_property": ["r²SCAN single point with electric field gradients, 2 runs (20 atoms, spin-polarised): 54 s (240 k-points) and 79 s (500 k-points) on 16 vCPUs (AMD EPYC)."]}}